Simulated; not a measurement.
{"formula": "Ba7Bi2SbO2", "space_group": "I4/mmm", "property": "relaxed structure and formation energy", "method": {"name": "r²SCAN+rVV10", "program": "dft"}, "notes": ["A learned potential took the relaxation's first steps, and DFT finished it. No distortion of lower symmetry was looked for, except any that an order of spins or orbitals brings, so the crystal may be unstable against one.", "The values with spin–orbit coupling rest on a further run, with no atom moved. All the others leave it out.", "The hull is built from a list of measured and predicted phases of these elements, in the same method. Most of those were relaxed by a learned potential and then loosely by DFT, which in a few left the potential's cell as it was.", "Without spin–orbit coupling, which lowers free atoms of Tl, Pb, Bi and Po, the cohesive energy is too high.", "The states at the Fermi level are averaged over about 0.1 eV.", "A label such as Ba1 counts that element's sites, in the structure's order.", "The formation energy is relative to bcc Ba, rhombohedral Bi, rhombohedral Sb and O₂ molecules.", "Our list of phases has no other structure of this formula, so none was compared."], "structure": {"cell": {"a": 5.336, "c": 29.06}, "sites": [["Ba", "2a", 0, 0, 0], ["Ba", "4e", 0, 0, 0.1995], ["Ba", "8g", 0, 0.5, 0.0939], ["Bi", "4e", 0, 0, 0.3211], ["Sb", "2b", 0, 0, 0.5], ["O", "4e", 0, 0, 0.0932]], "relaxed_in": "r²SCAN+rVV10", "before_relaxation": {"source": "a calculated one from the Alexandria database", "space_group": "I4/mmm", "cell": {"a": 5.413, "c": 29.815}, "sites": [["Ba", "2a", 0, 0, 0], ["Ba", "4e", 0, 0, 0.2014], ["Ba", "8g", 0, 0.5, 0.0945], ["Bi", "4e", 0, 0, 0.3211], ["Sb", "2b", 0, 0, 0.5], ["O", "4e", 0, 0, 0.0911]]}}, "values": {"formation_energy_eV_per_atom": -1.755, "energy_above_hull_meV_per_atom": 20, "cohesive_energy_eV_per_atom": 4.19, "band_gap_eV": 0.0, "states_at_fermi_level_per_eV_per_atom": 0.38, "unenhanced_sommerfeld_coefficient_mJ_per_K2_per_mol_of_atoms": 0.9, "density_g_per_cm3": 6.15, "volume_Å3_per_atom": 34.48, "magnetic_order": "none", "formation_energy_with_spin_orbit_eV_per_atom": -1.747, "band_gap_with_spin_orbit_eV": 0.0, "states_at_fermi_level_with_spin_orbit_per_eV_per_atom": 0.38, "dimensions_of_bonding": 3, "is_polar": false, "nearest_neighbours_Å": {"Ba–O": 2.67, "Ba–Bi": 3.53, "Ba–Sb": 3.77}, "neighbours": {"Ba1": "2 O at 2.71 Å (180° apart) and 4 Sb at 3.77 Å", "Ba2": "1 O at 3.09 Å and 5 Bi (1 at 3.53 and 4 at 3.82 Å)", "Ba3": "2 O at 2.67 Å (179° apart), 2 Bi at 3.64 Å, 6 Ba (4 at 3.77 and 2 at 3.82 Å) and 2 Sb at 3.82 Å", "Bi": "9 Ba (1 at 3.53, 4 at 3.64 and 4 at 3.82 Å)", "Sb": "12 Ba (4 at 3.77 and 8 at 3.82 Å) [cuboctahedron]", "O": "6 Ba (4 at 2.67, 1 at 2.71 and 1 at 3.09 Å) [OBa₆ octahedron, uneven bonds]"}, "lowest_mixture_of_other_formulas": [{"formula": "Ba4BiSbO", "space_group": "I4mm", "share_of_atoms": 0.583, "formation_energy_eV_per_atom": -1.774, "structure_is_from": "OQMD"}, {"formula": "Ba4Bi2O", "space_group": "I4mm", "share_of_atoms": 0.292, "formation_energy_eV_per_atom": -1.729, "structure_is_from": "the Materials Project"}, {"formula": "BaO", "space_group": "Fm-3m", "share_of_atoms": 0.083, "formation_energy_eV_per_atom": -2.831, "structure_is_from": "the Materials Project"}, {"formula": "Ba", "share_of_atoms": 0.042}], "energy_above_that_mixture_meV_per_atom": 20}, "notes_on_the_results": {"notes": ["No moments survive from a start with parallel spins.", "Its Fermi level lies about 0.7 eV above a gap of about 0.7 eV, with 1 electron between them for every 12 atoms."], "on_the_method": {"known_error": "On compounds with a large volume per atom in our tests, it missed measured formation enthalpies by 0.06 eV per atom and volumes by 1.7% on average. Its competing phases and elements may have used any of our builds. Put on one zero, their energies agreed within 0.13 meV per atom in nine of ten, but about one magnetic run in fifty ended in another state."}}, "run_times": {"relaxation_and_ground_state": ["The learned potential PET-MAD, first guess at the structure, which DFT may not use (12 atoms): 23 s on 4 vCPUs (AMD EPYC).", "r²SCAN+rVV10 single point, 2 runs (12 atoms): 13 s (100 k-points, light settings) and 14 s (25 k-points, spin-polarised) on 4 vCPUs (AMD EPYC).", "r²SCAN+rVV10 single point, 2 runs (12 atoms): 8 s (100 k-points, spin-polarised, light settings) and 9 s (243 k-points) on 16 vCPUs (AMD EPYC).", "r²SCAN+rVV10 relaxation (12 atoms, 100 k-points, 6 steps): 14 s on 16 vCPUs (AMD EPYC).", "r²SCAN+rVV10 single point with band energies (12 atoms, 128 k-points, bands at 65 k-points): 12 s on 16 vCPUs (AMD EPYC).", "r²SCAN+rVV10 single point with density of states (12 atoms, 49 k-points, 392-point k-mesh for the density of states): 11 s on 16 vCPUs (AMD EPYC).", "r²SCAN+rVV10+SOC single point with density of states (12 atoms, 49 k-points, 392-point k-mesh for the density of states): 37 s on 16 vCPUs (AMD EPYC).", "Together these used 28 vCPU-minutes."]}}